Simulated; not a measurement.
{"formula": "K3P6N11", "space_group": "P4_132", "property": "point defect", "of": {"defect": "O on N's site", "site": ["N", "12d", 0.125, 0.1976, 0.4476]}, "method": {"name": "HSE06 supercell at one k-point, with the atoms held where r²SCAN left them after a search in PBEsol, and corrected for its size", "program": "VASP 6.6.1, with our DFT code for the band gap and the permittivities, and pydefect 0.10.1 for the correction"}, "notes": ["Charges from +1 to −1 were calculated, in a supercell of 80 atoms whose images lie 10.4 Å apart. There, at one mean-value k-point, away from Γ, VASP relaxed 13 defect structures with PBEsol, and then, with r²SCAN, the best at each charge that the defect held. A relaxation stops, often at its first step in the second functional, once it is predicted to gain under 4 meV more in the first or 8 meV in the second, and that gain is counted. One that runs out of steps may have up to 50 meV left. The size correction (after Kumagai and Oba) uses a static permittivity of 8.5. Of three sites it is on the one that is lowest at a charge of +1, by 0.11 and 0.98 eV in PBEsol. Its other charges were started only there, and on another site its levels may differ.", "Only the nearest neighbours are listed, so longer bonds may be left out.", "The remaining notes are on the crystal's structure and ground state.", "The gap in r²SCAN is typically 20 to 30% too narrow, by our tests."], "caution": "Some of these results are doubtful; see the notes after them.", "structure": {"cell": {"a": 10.409}, "sites": [["K", "4a", 0.375, 0.375, 0.375], ["K", "8c", 0.7506, 0.7506, 0.7506], ["P", "24e", 0.0334, 0.8221, 0.5516], ["N", "8c", 0.2037, 0.2037, 0.2037], ["N", "12d", 0.125, 0.1976, 0.4476], ["N", "24e", 0.0139, 0.3556, 0.2791]], "relaxed_in": "r²SCAN", "starting_structure": "a calculated one from the Materials Project"}, "values": {"host_band_gap_eV": 5.39, "stable_charges": [1, -1], "transition_levels": [{"charges": "+1/-1", "above_valence_band_eV": 3.62, "below_conduction_band_eV": 1.78}]}, "ground_state": {"method": "r²SCAN", "program": "our DFT code", "energy_above_hull_meV_per_atom": 0, "magnetic_order": "none"}, "notes_on_the_results": {"notes": ["VASP then ran HSE06 on three of the defect's structures and on the perfect cell, with the atoms held. Those are the states that were stable in r²SCAN or might become so, and the hybrid hasn't tested any other charge. The valence-band top is the perfect cell's highest level, moved by r²SCAN's step from its k-point to the true top, and the gap of 5.4 eV is HSE06's by our DFT code.", "As the Fermi level rises through the gap, the defect's charge goes from +1 to −1. (+1/−1) lies 3.62 eV above the valence-band top and 1.78 eV below the conduction-band bottom. It takes more than one electron at once (negative U), and there the charge 0 lies 0.61 eV higher.", "Counting from the valence-band top, the study from r²SCAN's energies, in the same gap, has (+1/−1) at 3.59 eV.", "At a charge of +1, it has 2 P at 1.65 Å, where N had 2 P at 1.63 Å. At a charge of −1, it has 1 P at 1.56 Å, where N had 2 P at 1.63 Å (of which 1 P is now 2.71 Å away), and lies 1.0 Å off the site.", "HSE06 often makes so wide a gap too narrow, by a few tenths of an eV or, in the widest, by over 2 eV, so levels may lie further from one edge or both than is given, and one just inside the true gap may be missed."], "on_the_method": {"known_error": "Twenty donors' levels were 0.13 eV from measured ones on average, but the eight deeper than 0.1 eV were 0.3 off and the worst 1.2."}}, "run_times": {"this_property": ["Our DFT code, r²SCAN single point (80 atoms, 3×3×3 k-mesh): 14 s on 16 vCPUs (Intel Xeon).", "Our DFT code, HSE06 single point (80 atoms, 4 k-points): 1.7 min on 32 vCPUs (Intel Xeon).", "Our DFT code, r²SCAN single point with band energies (80 atoms, 3×3×3 k-mesh, bands at 4 k-points): 13 s on 16 vCPUs (AMD EPYC).", "Our DFT code, r²SCAN DFPT Γ-point phonons, permittivity and Born charges with their ground state (80 atoms, 3×3×3 k-mesh, further k-points of its own for the field's response): 4.7 min on 16 vCPUs (AMD EPYC).", "pydefect, finite-size charge corrections, 14 runs: 2 to 3 s each on 4 vCPUs, summing to 29 s.", "Its runs, timed or not, include those on the perfect crystal, and the semilocal search for the defect's structures."]}}